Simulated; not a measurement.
{"formula": "HfCoPdGa", "space_group": "F-43m", "property": "plasma frequency and Fermi velocity", "method": {"name": "r²SCAN", "program": "The DFT code and BoltzTraP2 26.3.1", "known_error": "In our tests on 28 metals, its plasma frequencies missed the measured ones by 13% in the median and were mostly too high, most of all in the magnets Fe and FeSn, at 1.7 and 2.6 times the measured."}, "notes": ["BoltzTraP2 interpolated the bands from 168 irreducible k-points. The sums over the Fermi surface are at 300 K, without spin–orbit coupling. The plasma frequency is Drude's, unscreened. All electrons are taken to have one mean free path λ, which isn't calculated. Correlations that make electrons heavier are left out.", "These are the figures of the magnetic order that is given, and can change much with that order.", "The remaining notes are on the crystal's structure and ground state.", "r²SCAN puts the magnetic metals Cr, Fe and Co too low in energy beside many of their compounds, so one that has been made can seem unstable, most of all where that element is among its competing phases.", "r²SCAN can give a metal moments that are too large, or that the real one lacks, and can choose the wrong order."], "caution": "The crystal's structure or ground state is in some doubt; see the notes after the results.", "structure": {"cell": {"a": 6.237}, "sites": [["Hf", "4a", 0, 0, 0], ["Co", "4c", 0.25, 0.25, 0.25], ["Pd", "4d", 0.75, 0.75, 0.75], ["Ga", "4b", 0.5, 0.5, 0.5]], "relaxed_in": "r²SCAN", "starting_structure": "a calculated one from the Alexandria database"}, "values": {"plasma_frequency_eV": 3.57, "rms_fermi_velocity_1e5_m_per_s": 4.77, "resistivity_times_mean_free_path_1e-16_ohm_m2": 18.8}, "ground_state": {"method": "r²SCAN", "program": "dft", "energy_above_hull_meV_per_atom": 52, "magnetic_order": "antiferromagnetic"}, "notes_on_the_results": {"notes": ["On their own k-mesh, these sums have 0.33 states per eV and atom at the Fermi level.", "The remaining notes are on the crystal's structure and ground state.", "The crystal's relaxation moved far from the starting structure.", "The crystal's relaxation began in space group I-4m2 with 4 atoms in the primitive cell, and ended within 0.03 Å of the higher symmetry of space group F-43m.", "In its magnetic order, a distortion strains the crystal by up to 0.3%, which is averaged out in the structure that is given."]}, "run_times": {"this_property": ["r²SCAN single point with band energies, 3 runs (8 atoms, 1,728 k-points, spin-polarised): from 45 s (bands at 75 k-points) to 1.8 min (bands at 320 k-points) on 16 vCPUs (Intel Xeon), summing to 3.6 min.", "BoltzTraP2, band interpolation and Boltzmann transport, 2 runs (8 atoms): 6 s (8 bands, 75 irreducible k-points) and 6 s (10 bands, 168 irreducible k-points) on 4 vCPUs (AMD EPYC).", "Together these used 58 vCPU-minutes."]}}